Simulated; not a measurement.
{"formula": "RbCdVF6", "space_group": "Imma", "property": "magnetic ground state among collinear orders", "method": {"name": "r²SCAN+U (U = 1 eV on V)", "program": "dft", "known_error": "On oxides and halides with a U in our tests, it told rightly whether a magnet has a net moment or is an antiferromagnet in 158 of 184, missed measured ordered moments by 0.3 μB on average, and gave an order to 10 of 11 that really have none. Its competing phases and elements may have used any of our builds. Put on one zero, their energies agreed within 0.13 meV per atom in nine of ten, but about one magnetic run in fifty ended in another state."}, "notes": ["The moments are spins alone, and a site's is that within a sphere whose radius is about 0.4 of its atom's shortest bond.", "In our tests on five chlorides and bromides, the gap in r²SCAN with a U was up to 1.5 eV too narrow. We have tested no fluoride, whose gap may be several eV too narrow."], "caution": "Some of these results are doubtful; see the notes after them.", "values": {"magnetic_order": "antiferromagnetic", "kind_of_order_is_decided_in_this_method": false, "net_moment_μB_per_formula_unit": 0.0, "site_moments_μB": {"V": [1.51, -1.51]}, "list_of_orders": [{"order": "the ground state's order (spins opposed in none of the V–V pairs at 3.72 Å and all at 6.28 Å)", "energy_meV_per_magnetic_atom": -0.4}, {"order": "spins opposed in none of the V–V pairs at 3.72 Å and half at 6.28 Å", "energy_meV_per_magnetic_atom": -0.3}, {"order": "spins opposed in half of the V–V pairs at 3.72 Å and half at 6.28 Å", "energy_meV_per_magnetic_atom": -0.1}, {"order": "spins opposed in all of the V–V pairs at 3.72 Å and all at 6.28 Å", "energy_meV_per_magnetic_atom": -0.1}, {"order": "parallel spins", "energy_meV_per_magnetic_atom": 0}]}, "structure": {"cell": {"a": 7.39, "b": 7.436, "c": 10.167}, "sites": [["Rb", "4e", 0, 0.25, 0.6516], ["Cd", "4c", 0.25, 0.25, 0.25], ["V", "4a", 0, 0, 0], ["F", "4e", 0, 0.25, 0.3585], ["F", "4e", 0, 0.25, 1.0642], ["F", "16j", 0.1825, -0.0249, 0.1314]], "relaxed_in": "r²SCAN+U (U = 1 eV on V)", "starting_structure": "a calculated one from the Alexandria database"}, "ground_state": {"method": "r²SCAN+U", "program": "dft", "energy_above_hull_meV_per_atom": 23}, "notes_on_the_results": {"notes": ["By their coarse meshes of k-points, the list's energies can be several meV off.", "The lowest orders that were compared lie within 1 meV per magnetic atom of each other, so in this method the crystal would order only below about 10 K, if at all, unless other pairs of spins couple more strongly.", "The crystal's relaxation moved far from the starting structure.", "The magnetic order is undecided, since the lowest states are too close to rank with confidence. One of them has a net moment of 2.0 μB per formula unit, and the values are for another. Spins are parallel out to 3.72 Å, and opposed in all of the V–V pairs at 6.28 Å and in all at 7.30 Å. The spins form alternating (001) layers, 5.1 Å apart. The pairs that F bridges at over 140° are V–F–V at 3.72 Å (141°), all parallel.", "This is the lowest state found from 15 collinear starts. The list's distances and energies, per V, are from rougher runs with fewer k-points, on one structure close to the final one. With the two compared states relaxed and with the full k-points, this state lies 0.4 meV per V below parallel spins. In the rougher runs, an opposed order at −0.1 meV per V has a gap in r²SCAN+U that is 0.24 eV wider than parallel spins'. The list leaves out further states, from +0.2 up.", "The electrons with a U may settle in several states, and this is the lowest that a search found in this cell."]}}